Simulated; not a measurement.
{"property": "core-level binding energies and their shifts (XPS)", "surface": "hydroxylated monoclinic HfO₂(-111), with 2.3 terminal OH and 2.3 bridging OH per nm²", "species": "What this step leaves on the surface.", "step": "Neutral ligand's displacement, on hydroxylated monoclinic HfO₂(-111), with 2.3 terminal OH and 2.3 bridging OH per nm²: a surface O displaces CO from Mo(CO)₆", "equation": "Mo(CO)₆ → Mo(CO)₅* + CO", "notation": "A star marks what is bound to the surface. CO is carbonyl.", "molecules": ["Mo(CO)₆, hexacarbonylmolybdenum", "CO, carbon monoxide"], "structure_from": "r²SCAN+rVV10 in our DFT code relaxed it, after a search with a learned potential. In that functional the step's energy is -0.13 eV, where a negative one is downhill. That doesn't show that the step occurs, and the product may have lower forms.", "series": ["Core levels after a step on several surfaces: a surface X displaces CO from Mo(CO)₆, changing the surface", "Core levels after a step on hydroxylated monoclinic HfO₂(-111), with 2.3 terminal OH and 2.3 bridging OH per nm²: a surface O displaces CO from M(CO)₆, changing the central atom M"], "slab": "The slab was cut from the bulk crystal, with 3 trilayers, of which the lowest is held. Water was split on it, at places that were sought with the learned potential PET-MAD and ranked in r²SCAN+rVV10. Its back has the same ending, which is held too. Here its cell has 83 O, 36 Hf, 12 H, Mo and 5 C in all, on 1.31 nm², which makes 0.76 of the added species per nm². A terminal OH can lean over to bridge two Hf at almost no change of energy, so an adsorbate can move it. On the like face of ZrO₂ every OH is bridging.", "definition": "A binding energy is the energy that takes one electron out of that atom's core shell, with the other electrons relaxed and the nuclei held, as in the main line of an X-ray photoelectron spectrum (XPS). It counts from the clean face's vacuum level, with the substrate's own lines held where they are on the clean face, as spectra are aligned in practice. A measured spectrum counts from the sample's Fermi level, and so lies several eV lower, so it's the distances between the lines here, the substrate's included, that compare with one. A shift is this line less the other, so that a positive one is a higher binding energy. Its initial-state part is the change in the depth of the shell's Kohn–Sham level without a hole, and its final-state part is the rest, which is negative where the hole is better screened. Satellites, multiplets and vibrations are left out.", "method": "Plane-wave PAW DFT in VASP 6.6.1, in r²SCAN, HSE06 and PBEsol, all on that one structure, with a cutoff of 450 eV, real-space projectors, Gaussian smearing of 0.05 eV, the Γ point, and the Coulomb kernel cut off across the vacuum. The PAW files are O, Hf_sv_GW, H, Mo_sv and C. Each energy is the difference of two self-consistent total energies, with and without the hole (ΔSCF). The hole is spherical and has no spin, and the rest of the core is frozen. The runs have no spin. The electron leaves the slab. Our own classical correction turns the thin slab, with a hole in every cell, into a thick solid with one hole. It treats the hole as a charge in a layered dielectric (after Komsa and Pasquarello, Phys. Rev. Lett. 110, 095505, 2013), whose permittivity is the slab's own answer to a field in r²SCAN. With a hole the bands' fillings are held, with few or no empty bands, so VASP's warnings of too few bands and of their order are expected. The energy is minimised until a step gains under 3 meV, or for at most 16 steps (twice, if those still gain over 30), in PBEsol from the ground state's orbitals, and then in each other functional from the last one's. That aims at the state which grows out of the ground state, though where the hole pulls an empty level down, electrons can drift into it. Charges are Bader's, from critic2, and count the hole's own. They're only a rough guide to a shift, since a hole makes its atom's basin swell, and the border between two atoms of one element moves easily. So a species' gain of Bader electrons overstates what the hole draws from the slab, most of all where its atom is bonded to the surface. A bond here is a distance within about 0.4 Å of the sum of two covalent radii.", "scale": "", "known_errors": "Our lab check was on OH, water and small molecules on oxides, half of them on TiO₂. r²SCAN missed 14 measured shifts between two lines of one element in one sample by 0.30 eV on average, or 11% of their mean size (HSE06 by 0.31 eV and PBEsol by 0.29 eV), and by 1.1 at most, and had the right sign in 14 of the 14 of 0.2 eV or more. It missed 4 distances between lines of unlike elements by 0.34 eV on average, or 0.16% (HSE06 by 0.26 eV and PBEsol by 0.53 eV), and by 0.5 at most. That met our own marks. It had no case like this one, with such a species on this sort of substrate, so these values' errors may be larger. A transition metal's own line in a compound is less sure: r²SCAN missed 6 measured shifts of Ti, Cr, Fe and Co between gases by 0.45 eV on average, or 18% (HSE06 by 0.30 eV). The scale of Mo and Hf is set in a metallic crystal, and carries over to other materials less well. On such scales r²SCAN's binding energies of gases were off from measurements by -0.1 to +0.1 eV for Sn, -1.2 to -0.3 eV for Ti, -1.1 to -0.3 eV for Cr, +0.3 to +0.4 eV for Fe and +0.2 to +0.9 eV for Co (at most 0.3%), and no other element was tested. A distance between such a line and another element's has that error too, and shifts between like compounds should be surer. On the molecules by which we chose the PAW files, r²SCAN's shifts differed on average from those of all-electron PySCF, whose whole core relaxes, by 0.17 eV for Mo (3%; 4 molecules; 0.04 eV in the final-state part alone), 0.03 eV for O (2%; 8 molecules; 0.05 eV in the final-state part alone), 0.05 eV for C (1%; 10 molecules; 0.03 eV in the final-state part alone) and 0.04 eV for Hf (2%; 3 molecules; 0.25 eV in the final-state part alone). In tests on a few insulators and semiconductors, a line moved by 0.03 eV on average and 0.16 at most with the holes twice as far apart, at the same coverage (21 holes, in PBEsol); by 0.03 eV on average and 0.10 at most with a thicker slab (9 holes, in PBEsol); by 0.01 eV on average and 0.08 at most with a finer k-mesh (15 holes, in PBEsol); by 0.03 eV on average and 0.13 at most with a cutoff of 600 eV and exact projectors (9 holes, in r²SCAN). Between our thin slabs of one compound, the distance of the substrate's own lines from each other varies by up to about 0.4 eV (0.7 in SrTiO₃). No shift of a surface species from a free molecule was checked against measurements, and such a one also has the error of the face's vacuum level. The lines are for this coverage, and include the field of the species in the other cells. In three PBEsol tests outside metals, a quarter of the coverage moved a line by 0.14 to 0.37 eV, or 14 to 27% of the species' change to the vacuum level. A line also depends on its structure: bonds 0.02 Å shorter moved one molecule's Hf 4f by 0.22 eV.", "substrate": {"about": "Its own lines are of a hole on one atom near the clean slab's middle, which is only 5 Å under its outermost atoms, moved by their initial-state shifts to the mean of that element's atoms there.", "binding_energy_eV": {"Hf 4f7/2": {"r²SCAN": 21.33, "HSE06": 21.31, "PBEsol": 20.97}, "O 1s": {"r²SCAN": 535.2, "HSE06": 535.2, "PBEsol": 535.35}}, "standard_deviation_of_those_atoms'_levels_in_r²SCAN_eV": {"Hf": 0.05, "O": 0.21}, "electronic_permittivity_in_the_slab's_middle_in_r²SCAN": 4.5, "change_of_the_vacuum_level_from_the_clean_face's_in_r²SCAN_eV": 0.42}, "lines": [{"line": "Mo 3d5/2", "atom": "Mo1", "which_is": "Mo in C5MoO5, bonded to 5 C, and to O of the surface", "atoms_like_it_with_itself": 1, "bond_lengths_ang": {"C": [1.97, 1.99, 2.0, 2.07, 2.08], "surface O": [2.35]}, "height_over_the_clean_face's_outermost_heavy_atom_ang": 1.5, "binding_energy_eV": {"r²SCAN": 233.56, "HSE06": 233.61, "PBEsol": 233.46}, "shifts": [{"from": "free Mo(CO)6's Mo bonded to 6 C", "eV": {"r²SCAN": -1.29, "HSE06": -1.24, "PBEsol": -1.33}, "initial-state_part_in_r²SCAN_eV": -0.27, "final-state_part_in_r²SCAN_eV": -1.02}], "in_r²SCAN": {"bader_charge_without_and_with_the_hole_e": [1.45, 1.18], "species'_gain_of_bader_electrons_with_the_hole": 0.17, "correction_for_the_hole's_images_already_included_eV": 2.83}}, {"line": "O 1s", "atom": "O2", "which_is": "O in C5MoO5, bonded to C, and to Hf of the surface", "atoms_like_it_with_itself": 2, "bond_lengths_ang": {"C": [1.16], "surface Hf": [2.49]}, "height_over_the_clean_face's_outermost_heavy_atom_ang": 0.6, "binding_energy_eV": {"r²SCAN": 538.43, "HSE06": 538.44, "PBEsol": 538.4}, "shifts": [{"from": "the substrate's own line", "eV": {"r²SCAN": 3.23, "HSE06": 3.25, "PBEsol": 3.05}, "initial-state_part_in_r²SCAN_eV": 2.75, "final-state_part_in_r²SCAN_eV": 0.48}, {"from": "free Mo(CO)6's O bonded to C", "eV": {"r²SCAN": -1.35, "HSE06": -1.35, "PBEsol": -1.4}, "initial-state_part_in_r²SCAN_eV": -0.18, "final-state_part_in_r²SCAN_eV": -1.17}], "in_r²SCAN": {"bader_charge_without_and_with_the_hole_e": [-1.22, -0.74], "species'_gain_of_bader_electrons_with_the_hole": 0.15, "correction_for_the_hole's_images_already_included_eV": 2.75}}, {"line": "C 1s", "atom": "C3", "which_is": "C in C5MoO5, bonded to O and Mo", "atoms_like_it_with_itself": 1, "bond_lengths_ang": {"O": [1.15], "Mo": [1.97]}, "height_over_the_clean_face's_outermost_heavy_atom_ang": 3.3, "binding_energy_eV": {"r²SCAN": 291.53, "HSE06": 291.87, "PBEsol": 291.51}, "shifts": [{"from": "free Mo(CO)6's C bonded to O and Mo", "eV": {"r²SCAN": -1.87, "HSE06": -1.89, "PBEsol": -1.89}, "initial-state_part_in_r²SCAN_eV": -0.79, "final-state_part_in_r²SCAN_eV": -1.08}], "in_r²SCAN": {"bader_charge_without_and_with_the_hole_e": [0.85, 0.29], "species'_gain_of_bader_electrons_with_the_hole": 0.15, "correction_for_the_hole's_images_already_included_eV": 2.87}}, {"line": "C 1s", "atom": "C4", "which_is": "C in C5MoO5, bonded to O and Mo", "atoms_like_it_with_itself": 4, "bond_lengths_ang": {"O": [1.14], "Mo": [2.08]}, "height_over_the_clean_face's_outermost_heavy_atom_ang": 2.2, "binding_energy_eV": {"r²SCAN": 292.18, "HSE06": 292.61, "PBEsol": 292.12}, "shifts": [{"from": "free Mo(CO)6's C bonded to O and Mo", "eV": {"r²SCAN": -1.22, "HSE06": -1.15, "PBEsol": -1.28}, "initial-state_part_in_r²SCAN_eV": -0.17, "final-state_part_in_r²SCAN_eV": -1.05}], "in_r²SCAN": {"bader_charge_without_and_with_the_hole_e": [0.91, 0.39], "species'_gain_of_bader_electrons_with_the_hole": 0.16, "range_of_the_like_atoms'_initial-state_shifts_from_this_one_eV": [-0.06, 0.05], "correction_for_the_hole's_images_already_included_eV": 2.83}}, {"line": "O 1s", "atom": "O5", "which_is": "O in C5MoO5, bonded to C", "atoms_like_it_with_itself": 1, "bond_lengths_ang": {"C": [1.15]}, "height_over_the_clean_face's_outermost_heavy_atom_ang": 4.3, "binding_energy_eV": {"r²SCAN": 537.78, "HSE06": 537.77, "PBEsol": 537.78}, "shifts": [{"from": "the substrate's own line", "eV": {"r²SCAN": 2.58, "HSE06": 2.57, "PBEsol": 2.44}, "initial-state_part_in_r²SCAN_eV": 1.88, "final-state_part_in_r²SCAN_eV": 0.7}, {"from": "free Mo(CO)6's O bonded to C", "eV": {"r²SCAN": -2.0, "HSE06": -2.02, "PBEsol": -2.01}, "initial-state_part_in_r²SCAN_eV": -1.04, "final-state_part_in_r²SCAN_eV": -0.96}], "in_r²SCAN": {"bader_charge_without_and_with_the_hole_e": [-1.15, -0.68], "species'_gain_of_bader_electrons_with_the_hole": 0.15, "correction_for_the_hole's_images_already_included_eV": 2.95}}, {"line": "O 1s", "atom": "O6", "which_is": "O in C5MoO5, bonded to C", "atoms_like_it_with_itself": 2, "bond_lengths_ang": {"C": [1.14]}, "height_over_the_clean_face's_outermost_heavy_atom_ang": 2.5, "binding_energy_eV": {"r²SCAN": 538.64, "HSE06": 538.71, "PBEsol": 538.59}, "shifts": [{"from": "the substrate's own line", "eV": {"r²SCAN": 3.44, "HSE06": 3.51, "PBEsol": 3.24}, "initial-state_part_in_r²SCAN_eV": 2.78, "final-state_part_in_r²SCAN_eV": 0.66}, {"from": "free Mo(CO)6's O bonded to C", "eV": {"r²SCAN": -1.14, "HSE06": -1.09, "PBEsol": -1.21}, "initial-state_part_in_r²SCAN_eV": -0.15, "final-state_part_in_r²SCAN_eV": -0.99}], "in_r²SCAN": {"bader_charge_without_and_with_the_hole_e": [-1.15, -0.69], "species'_gain_of_bader_electrons_with_the_hole": 0.15, "range_of_the_like_atoms'_initial-state_shifts_from_this_one_eV": [0.0, 0.13], "correction_for_the_hole's_images_already_included_eV": 2.84}}, {"line": "O 1s", "atom": "O7", "which_is": "surface O bonded to H and 2 Hf, and to Mo of the species", "atoms_like_it_with_itself": 1, "bond_lengths_ang": {"H": [1.02], "Hf": [2.23, 2.25], "species Mo": [2.35]}, "hydrogen_bonds": ["donated to O, 1.60 Å from the H"], "height_over_the_clean_face's_outermost_heavy_atom_ang": -0.5, "binding_energy_eV": {"r²SCAN": 536.52, "HSE06": 536.5, "PBEsol": 536.56}, "shifts": [{"from": "the substrate's own line", "eV": {"r²SCAN": 1.32, "HSE06": 1.31, "PBEsol": 1.21}, "initial-state_part_in_r²SCAN_eV": 0.84, "final-state_part_in_r²SCAN_eV": 0.48}], "in_r²SCAN": {"bader_charge_without_and_with_the_hole_e": [-1.38, -0.86], "correction_for_the_hole's_images_already_included_eV": 2.54}}, {"line": "Hf 4f7/2", "atom": "Hf8", "which_is": "surface Hf bonded to 6 O, and to O of the species", "atoms_like_it_with_itself": 2, "bond_lengths_ang": {"O": [2.01, 2.12, 2.12, 2.12, 2.19, 2.23], "species O": [2.49]}, "height_over_the_clean_face's_outermost_heavy_atom_ang": -1.9, "binding_energy_eV": {"r²SCAN": 21.5, "HSE06": 21.5, "PBEsol": 21.14}, "shifts": [{"from": "the substrate's own line", "eV": {"r²SCAN": 0.17, "HSE06": 0.2, "PBEsol": 0.16}, "initial-state_part_in_r²SCAN_eV": 0.16, "final-state_part_in_r²SCAN_eV": 0.01}], "in_r²SCAN": {"bader_charge_without_and_with_the_hole_e": [2.65, 2.78], "range_of_the_like_atoms'_initial-state_shifts_from_this_one_eV": [0.0, 0.08], "correction_for_the_hole's_images_already_included_eV": 2.4}}], "agreement_of_the_functionals": {"shifts_whose_sign_they_agree_on": 11, "shifts_whose_sign_they_disagree_on": 0, "their_mean_span": "0.11 eV, or 6% of the shifts' mean size"}, "clean_face's_top_atoms'_binding_energies_in_r²SCAN_eV": ["O bonded to H and Hf, 0.0 Å deep: 535.96", "Hf bonded to 7 O, 1.9 Å deep: 21.28", "Hf bonded to 7 O, 2.2 Å deep: 21.59", "O bonded to H and 2 Hf, 0.6 Å deep: 536.22", "O bonded to 3 Hf, 1.3 Å deep: 534.75", "O bonded to 3 Hf, 1.2 Å deep: 535.15", "Hf bonded to 6 O, 1.9 Å deep: 21.52", "O bonded to 4 Hf, 2.8 Å deep: 535.51", "O bonded to 3 Hf, 2.0 Å deep: 534.75", "O bonded to 3 Hf, 1.7 Å deep: 535.11", "O bonded to 3 Hf, 3.2 Å deep: 535.19"], "structure": {"about": "In Å, with z along the outward normal. The atoms with lines are numbered, and the rest of the species and the slab's nearest atoms follow.", "cell_ang": [[11.87, 0.0, 0.0], [-4.945, 11.033, 0.0], [0.0, 0.0, 26.0]], "atoms": ["Mo1 0.00 0.00 0.00", "O2 -2.11 -2.16 -0.92", "C3 0.09 -0.84 1.78", "C4 -1.54 1.22 0.68", "O5 0.14 -1.34 2.81", "O6 2.25 2.05 1.01", "O7 -0.25 1.11 -2.06", "Hf8 -2.51 -2.11 -3.38", "C 1.54 -1.16 -0.53", "O 2.47 -1.82 -0.78", "C -1.32 -1.38 -0.57", "C 1.43 1.37 0.62", "O -2.39 1.86 1.10", "H 0.26 1.96 -1.82", "O -2.44 -2.31 -5.37", "O -1.39 -3.91 -3.49", "O -0.47 -1.52 -3.28", "O -3.75 -3.68 -2.70", "O -2.91 -0.03 -2.82", "O -4.55 -1.64 -4.13", "Hf -2.01 1.84 -3.22", "Hf 0.77 0.05 -3.77", "H 1.77 3.34 -1.01", "H 1.15 -4.03 -1.00", "O 0.97 3.36 -1.54", "Hf 3.61 -1.83 -3.13", "O -0.98 0.93 -4.65", "O 2.54 0.10 -2.72", "O -0.73 3.42 -3.49", "O 2.68 -3.78 -2.90", "H -4.48 -0.34 -0.93", "O 1.70 2.05 -4.19", "O 0.35 -3.97 -1.53", "O 5.31 -2.61 -2.13", "Hf 0.61 -3.38 -3.46", "Hf -4.23 -1.51 -6.23", "Hf -5.54 -3.63 -3.73"]}, "run_times": ["the ground state of a slab in VASP, in PBEsol and then r²SCAN and then HSE06, with its answer to a field (137 atoms): 11,378 s on 16 vCPUs (Intel Xeon).", "a core hole of a slab in VASP, in PBEsol and then r²SCAN and then HSE06, 8 runs (137 atoms): 1,822 to 3,449 s each on 16 vCPUs (AMD EPYC, Intel Xeon)."]}